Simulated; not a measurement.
{"formula": "Ni7SnP2", "space_group": "I4/mmm", "property": "optical response and colour of a metal", "method": {"name": "r²SCAN", "program": "dft", "known_error": "In our tests on 21 metals, its reflectance near 633 nm missed the measured one by 4 percentage points in the median, but by 19 to 28 in copper, TiN and AuAl₂, and in an earlier test by 38 in VN."}, "notes": ["The spectrum is that of independent particles, without local fields or spin–orbit coupling. The free electrons' damping isn't calculated, but taken as 0.1 eV. The transitions between bands are smeared by 0.1 eV, and their lifetimes, which would smooth peaks and dips, are left out.", "A reflectance is a flat surface's at normal incidence, and the colour is that of its mirror reflection in daylight. They and ε are means over polarisations. The film is free-standing and has that mean ε, and the sunlight is AM1.5G. The sphere is far smaller than the wavelength, and a value for a range is a mean over photon energy.", "These are the figures of the magnetic order that is given, and can change much with that order. The plasma energy and colour can be far off if the moments are false.", "The lowest plasmon is taken as the first energy at which ε₁ rises through zero with an ε₂ under 2, or under 5 if that zero is sharp. The strongest peak of energy loss can lie far higher. Over 8 eV ε₁ often grazes zero, so the plasmon can be many eV wide, and another zero could have counted. Its energy hasn't been tested against measurement."], "caution": "The crystal's structure or ground state is in some doubt; see the notes after the results.", "structure": {"cell": {"a": 3.676, "c": 17.788}, "sites": [["Ni", "2a", 0, 0, 0], ["Ni", "4d", 0, 0.5, 0.25], ["Ni", "8g", 0, 0.5, 0.1062], ["Sn", "2b", 0, 0, 0.5], ["P", "4e", 0, 0, 0.175]], "relaxed_in": "r²SCAN", "starting_structure": "a calculated one from the Alexandria database"}, "values": {"unscreened_plasma_energy_of_free_electrons_eV": 4.23, "least_unscreened_plasma_energy_over_polarisations_eV": 3.3, "polarisation_of_plasmon_and_onset": "across c", "lowest_plasmon_eV": 19.94, "interband_onset_eV": null, "reflectance_percent": {"450 nm": 50, "550 nm": 54, "633 nm": 57, "650 nm": 58}, "permittivity_at_633_nm": {"ε1": -4.6, "ε2": 17}, "interband_ε2": {"0.5 eV": 56, "0.75 eV": 52, "1 eV": 37, "1.25 eV": 31, "1.5 eV": 24, "2 eV": 16, "3 eV": 8.6, "5 eV": 5.9}, "plasmonic_quality_−ε1/ε2_at_633_nm": 0.27, "colour_CIELAB": {"L*": 79, "a*": 0, "b*": 5, "C*": 5}, "sunlight_absorbed_by_an_opaque_piece_percent": 39, "daylight_through_a_10_nm_film_percent": 28, "width_of_hyperbolic_range_eV": 0.0, "absorption_of_a_small_sphere_in_water_um2_per_um3": {"400 to 700 nm": 21, "700 to 1350 nm": 5.2}, "mean_interband_ε2_from_800_to_2500_nm": 39}, "ground_state": {"method": "r²SCAN", "program": "dft", "energy_above_hull_meV_per_atom": 6, "magnetic_order": "ferromagnetic", "kind_of_order_is_decided_in_this_method": false}, "notes_on_the_results": {"notes": ["The free electrons' plasma energy is 4.23 eV (4.6 across c and 3.3 along c). The plasmon is given for light polarised across c, where the crystal conducts best. That polarisation's ε₁ first rises through zero at 3.15 eV, but with an ε₂ of 7.9 that is too damped to count as a plasmon. The lowest zero that is sharp, or has little loss, is the plasmon at 19.94 eV.", "Up to 8 eV, the mean ε₂ of the transitions between bands has a local peak of 10 at 3.8 eV. For light polarised across c, the ε₂ of the transitions between bands is already over 1 at 0.3 eV, the lowest energy that is looked at, so no onset is given. A clear window, in which it stays under 1 just above the plasmon, is looked for only where the plasmon lies under 5 eV.", "At 633 nm, depending on the polarisation, it reflects 56% across c and 59% along c, a contrast of 3 points.", "Between 0.5 and 5 eV, a small sphere of it in water absorbs with its most prominent peak at 3.12 eV, where its cross-section for each volume is 35 μm² per μm³ and ε is −0.21 + 8.0i for the polarisation that absorbs most. By 5 eV that cross-section has risen further, to 70. The sphere's plasmon needs ε₁ near −3.5 and a small ε₂.", "From 7.62 eV to 8 eV, the highest that is looked at, ε₁ is negative for one polarisation and positive for another, and that is the widest of several such stretches. But to count as hyperbolic it has to be larger in size than ε₂ in both, and no such range is 0.05 eV wide. Within that stretch it comes nearest at 7.99 eV, where ε is −0.36 + 5.3i across c and 1.2 + 5.5i along c.", "The remaining notes are on the crystal's structure and ground state.", "DFT often gives a metal weak moments that the real one lacks, so this one's may not be real."]}, "run_times": {"this_property": ["r²SCAN single point with independent-particle optics (10 atoms, 800 k-points, 400-point k-mesh for the optics, 155 bands, k·p interpolation between the k-points, spin-polarised): 60 s on 16 vCPUs (AMD EPYC)."]}}